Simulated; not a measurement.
{"formula": "KNa2P3O9", "space_group": "P-1", "property": "point defect", "of": {"defect": "K on Na's site", "site": ["Na", "2i", 0.2851, 0.2166, 0.4869]}, "method": {"name": "HSE06 supercell at one k-point, with the atoms held where r²SCAN left them after a search in PBEsol, and corrected for its size", "program": "VASP 6.6.1, with our DFT code for the band gap and the permittivities, and pydefect 0.10.1 for the correction"}, "notes": ["An electron that might trap itself beside it wasn't sought.", "The remaining notes are on the crystal's structure and ground state.", "The gap in r²SCAN is typically 20 to 30% too narrow, by our tests."], "caution": "Some of these results are doubtful; see the notes after them.", "structure": {"cell": {"a": 6.728, "b": 6.878, "c": 9.449, "alpha": 86.91, "beta": 70.04, "gamma": 75.55}, "sites": [["K", "2i", 0.1588, 0.4648, 0.1628], ["Na", "2i", 0.2274, 0.9273, 0.8294], ["Na", "2i", 0.2851, 0.2166, 0.4869], ["P", "2i", 0.237, 0.7448, 0.4763], ["P", "2i", 0.2931, 0.9547, 0.1942], ["P", "2i", 0.3746, 0.3877, 0.7811], ["O", "2i", 0.0623, 0.6496, 0.5671], ["O", "2i", 0.1492, 0.8723, 0.3503], ["O", "2i", 0.1576, 0.0042, 0.0963], ["O", "2i", 0.248, 0.2659, 0.7386], ["O", "2i", 0.2583, 0.5785, 0.8697], ["O", "2i", 0.3326, 0.867, 0.548], ["O", "2i", 0.3943, 0.1067, 0.2294], ["O", "2i", 0.4317, 0.5682, 0.3662], ["O", "2i", 0.479, 0.7483, 0.1264]], "relaxed_in": "r²SCAN", "starting_structure": "a measured one from the Crystallography Open Database"}, "values": {"stable_charges": null, "transition_levels": null}, "ground_state": {"method": "r²SCAN", "program": "our DFT code", "energy_above_hull_meV_per_atom": 1, "magnetic_order": "none"}, "notes_on_the_results": {"notes": ["Charges from +2 to −2 were calculated, in a supercell of 90 atoms whose images lie 10.8 Å apart. There, at one mean-value k-point, away from Γ, VASP relaxed 16 defect structures with PBEsol, and then, with r²SCAN, the best at each charge that the defect held. A relaxation stops, often at its first step in the second functional, once it is predicted to gain under 4 meV more in the first or 8 meV in the second, and that gain is counted. One that runs out of steps may have up to 50 meV left. The size correction (after Kumagai and Oba) uses a static permittivity of 5.4 to 6.7 by axis. Of two sites it is on the one that is lowest at a charge of 0, by 0.12 eV in PBEsol. Its other charges were started only there, and on another site its levels may differ.", "VASP then ran HSE06 on two of the defect's structures and on the perfect cell, with the atoms held. Those are the states that were stable in r²SCAN or might become so, and the hybrid hasn't tested any other charge. The valence-band top is the perfect cell's highest level, moved by r²SCAN's step from its k-point to the true top, and the gap of 7.2 eV is HSE06's by our DFT code.", "Its levels in HSE06 aren't settled, since the study in r²SCAN, with self-interaction taken out, traps a hole on it, and the hybrid binds it less than that study does, and by under 0.6 eV if at all, on a structure from that study.", "Counting from the valence-band top, the study from r²SCAN's energies, in the same gap, has (+1/0) at 1.32 eV. That study's energy at a charge of +1 isn't plain r²SCAN's, whose self-interaction tends to spread a carrier. The trapped hole's energy is taken from its orbital, as calculated in the same structure without that carrier. Not all of that study's levels are settled.", "These further numbers aren't settled. By HSE06's own states, at +1 and 0, (+1/0) lies 0.11 eV above the valence-band top."], "on_the_method": {"known_error": "This sort of defect wasn't checked systematically, but donors' levels deeper than 0.1 eV were 0.3 eV from measured ones on average, and anion vacancies' 0.5 eV."}}, "run_times": {"this_property": ["Our DFT code, r²SCAN single point (30 atoms, 24 k-points): 23 s on 4 vCPUs (AMD EPYC).", "Our DFT code, HSE06 single point with band energies (30 atoms, 18 k-points, bands at 3 k-points): 2.1 min on 16 vCPUs (AMD EPYC).", "Our DFT code, r²SCAN single point with band energies (30 atoms, 60 k-points, bands at 4 k-points): 13 s on 16 vCPUs (AMD EPYC).", "Our DFT code, r²SCAN DFPT Γ-point phonons, permittivity and Born charges with their ground state (30 atoms, 24 k-points, further k-points of its own for the field's response): 87 s on 16 vCPUs (AMD EPYC).", "pydefect, finite-size charge corrections, 21 runs: 2 to 4 s each on 4 vCPUs, summing to 59 s.", "Its runs, timed or not, include those on the perfect crystal, and the semilocal search for the defect's structures."]}}